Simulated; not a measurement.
{"formula": "Ir3PtCu2B3", "space_group": "Amm2", "property": "relaxed structure and formation energy", "method": {"name": "r²SCAN", "program": "our DFT code", "known_error": "On alloys and other crystals with few anions or none in our tests, it missed measured formation enthalpies by 0.05 eV per atom and volumes by 1.5% on average. Its competing phases and elements may have used any of our builds. Put on one zero, their energies agreed within 0.13 meV per atom in nine of ten, but about one magnetic run in fifty ended in another state."}, "notes": ["A learned potential took the relaxation's first steps, and DFT finished it. No distortion of lower symmetry was looked for, except any that an order of spins or orbitals brings, so the crystal may be unstable against one.", "The values with spin–orbit coupling rest on a further run, with no atom moved. All the others leave it out. In our tests on six compounds, our DFT code and VASP differed by 0.01 eV per atom on average in the coupling's effect on the formation energy.", "The hull is built from a list of measured and predicted phases of these elements, in the same method. Most of those were relaxed by a learned potential and then loosely by DFT, which in a few left the potential's cell as it was.", "In our tests the cohesive energies of 22 transition metals missed by 0.4 eV per atom on average, and a compound carries its elements' errors in proportion.", "The states at the Fermi level are averaged over about 0.1 eV.", "A label such as Ir1 counts that element's sites, in the structure's order.", "Our list of phases has no other structure of this formula, so none was compared."], "values": {"formation_energy_eV_per_atom": -0.189, "energy_above_hull_meV_per_atom": 50, "cohesive_energy_eV_per_atom": 6.12, "band_gap_eV": 0.0, "states_at_fermi_level_per_eV_per_atom": 0.23, "unenhanced_sommerfeld_coefficient_mJ_per_K2_per_mol_of_atoms": 0.54, "density_g_per_cm3": 15.09, "volume_Å3_per_atom": 11.38, "magnetic_order": "none", "formation_energy_with_spin_orbit_eV_per_atom": -0.169, "band_gap_with_spin_orbit_eV": 0.0, "states_at_fermi_level_with_spin_orbit_per_eV_per_atom": 0.23, "dimensions_of_bonding": 3, "is_polar": true, "nearest_neighbours_Å": {"Ir–B": 2.1, "Pt–B": 2.24, "Cu–Cu": 2.44}, "neighbours": {"Ir1": "6 B at 2.24 Å and 8 Ir at 2.80 to 2.96 Å [IrB₆ trigonal prism]", "Ir2": "4 B at 2.18 Å, 4 Cu at 2.69 Å and 6 Ir (2 at 2.80, 2 at 2.88 and 2 at 2.96 Å)", "Ir3": "4 B (2 at 2.10 and 2 at 2.13 Å), 6 Ir (2 at 2.80, 2 at 2.88 and 2 at 2.92 Å) and 2 Pt at 2.94 Å", "Pt": "4 B at 2.24 Å, 4 Cu at 2.71 Å, 4 Pt (2 at 2.80 and 2 at 2.88 Å) and 2 Ir at 2.94 Å", "Cu1": "8 Cu (4 at 2.44, 2 at 2.80 and 2 at 2.88 Å), 4 Pt at 2.71 Å and 1 B at 2.81 Å", "Cu2": "8 Cu (4 at 2.44, 2 at 2.80 and 2 at 2.88 Å), 1 B at 2.63 Å and 4 Ir at 2.69 Å", "B1": "2 Ir at 2.10 Å, 4 Pt at 2.24 Å and 1 Cu at 2.81 Å", "B2": "6 Ir (2 at 2.13 and 4 at 2.24 Å) [BIr₆ trigonal prism]", "B3": "6 Ir (4 at 2.18 and 2 at 2.24 Å) and 1 Cu at 2.63 Å"}, "lowest_mixture_of_other_formulas": [{"formula": "IrCuB", "space_group": "Fdd2", "share_of_atoms": 0.667, "formation_energy_eV_per_atom": -0.214, "structure_is_from": "the Materials Project"}, {"formula": "IrPtB", "space_group": "Fddd", "share_of_atoms": 0.333, "formation_energy_eV_per_atom": -0.289, "structure_is_from": "our own calculations"}], "energy_above_that_mixture_meV_per_atom": 50}, "structure": {"cell": {"a": 2.803, "b": 2.881, "c": 25.373}, "sites": [["Ir", "2a", 0, 0, 0], ["Ir", "2a", 0, 0, 0.3983], ["Ir", "2b", 0.5, 0, 0.1009], ["Pt", "2b", 0.5, 0, 0.7017], ["Cu", "2a", 0, 0, 0.2733], ["Cu", "2b", 0.5, 0, 0.8278], ["B", "2a", 0, 0, 0.1626], ["B", "2b", 0.5, 0, 0.5393], ["B", "2b", 0.5, 0, 0.9314]], "relaxed_in": "r²SCAN", "before_relaxation": {"source": "a calculated one, made by putting other elements into a structure from the Materials Project or the Crystallography Open Database and relaxing it with the learned potential PET-OMat", "space_group": "Amm2", "cell": {"a": 2.822, "b": 2.871, "c": 25.834}, "sites": [["Ir", "2a", 0, 0, 0], ["Ir", "2a", 0, 0, 0.3996], ["Ir", "2b", 0.5, 0, 0.1006], ["Pt", "2b", 0.5, 0, 0.7004], ["Cu", "2a", 0, 0, 0.2723], ["Cu", "2b", 0.5, 0, 0.8287], ["B", "2a", 0, 0, 0.1616], ["B", "2b", 0.5, 0, 0.5398], ["B", "2b", 0.5, 0, 0.9326]]}}, "notes_on_the_results": {"notes": ["The formation energy is relative to fcc Ir, fcc Pt, fcc Cu and α-rhombohedral B.", "No lower state came from starting with parallel spins."]}, "run_times": {"relaxation_and_ground_state": ["The learned potential PET-MAD, first guess at the structure, which DFT may not use (9 atoms): 13 s on 4 vCPUs (AMD EPYC).", "Our DFT code, r²SCAN single point, 5 runs (9 atoms): from 13 s (288 k-points, light settings) to 41 s (864 k-points) on 4 vCPUs (AMD EPYC), summing to 1.9 min.", "Our DFT code, r²SCAN relaxation (9 atoms, 324 k-points, 6 steps): 13 s on 16 vCPUs (AMD EPYC).", "Our DFT code, r²SCAN single point with band energies (9 atoms, 440 k-points, bands at 356 k-points): 15 s on 16 vCPUs (AMD EPYC).", "Our DFT code, r²SCAN single point with density of states (9 atoms, 180 k-points, 1,440-point k-mesh for the density of states): 38 s on 4 vCPUs (AMD EPYC).", "Our DFT code, r²SCAN+SOC single point with density of states (9 atoms, 180 k-points, 1,440-point k-mesh for the density of states): 28 s on 16 vCPUs (AMD EPYC).", "Together these used 26 vCPU-minutes."]}}